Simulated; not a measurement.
{"formula": "Zn2TeS", "space_group": "Cm", "property": "point defect", "of": {"defect": "F on Te's site", "site": ["Te", "2a", 0.4256, 0, 0.7915]}, "method": {"name": "HSE06 supercell at one k-point, with the atoms held where r²SCAN left them after a search in PBEsol, and corrected for its size", "program": "VASP 6.6.1, with our DFT code for the band gap and the permittivities, and pydefect 0.10.1 for the correction"}, "notes": ["Only the nearest neighbours are listed, so longer bonds may be left out.", "The remaining notes are on the crystal's structure and ground state.", "The gap in r²SCAN is typically 20 to 30% too narrow, by our tests."], "values": {"host_band_gap_eV": 2.1, "stable_charges": [1, -1], "transition_levels": [{"charges": "+1/-1", "above_valence_band_eV": 1.52, "below_conduction_band_eV": 0.58}]}, "structure": {"cell": {"a": 13.464, "b": 4.078, "c": 7.037, "beta": 100.39}, "sites": [["Zn", "2a", 0, 0, 0], ["Zn", "2a", 0.2278, 0, 0.748], ["Zn", "2a", 0.4718, 0, 0.4433], ["Zn", "2a", 0.7437, 0, 0.2031], ["Te", "2a", 0.4256, 0, 0.7915], ["Te", "2a", 0.6692, 0, 0.5256], ["S", "2a", 0.1784, 0, 0.0482], ["S", "2a", 0.921, 0, 0.275]], "relaxed_in": "r²SCAN", "starting_structure": "a calculated one from the Alexandria database"}, "ground_state": {"method": "r²SCAN", "program": "our DFT code", "energy_above_hull_meV_per_atom": 50, "magnetic_order": "none"}, "notes_on_the_results": {"notes": ["Charges from +1 to −1 were calculated, in a supercell of 48 atoms whose images lie 10.7 Å apart. There, at one mean-value k-point, away from Γ, VASP relaxed 13 defect structures with PBEsol, and then, with r²SCAN, the best at each charge that the defect held. A relaxation stops, often at its first step in the second functional, once it is predicted to gain under 4 meV more in the first or 8 meV in the second, and that gain is counted. One that runs out of steps may have up to 50 meV left. The size correction (after Kumagai and Oba) uses a static permittivity of 9.8 to 10.2 by axis. Of two sites it is on the one that is lowest at a charge of +1, by 0.10 eV in PBEsol. Its other charges were started only there, and on another site its levels may differ.", "VASP then ran HSE06 on three of the defect's structures and on the perfect cell, with the atoms held. Those are the states that were stable in r²SCAN or might become so, and the hybrid hasn't tested any other charge. The valence-band top is the perfect cell's highest level, moved by r²SCAN's step from its k-point to the true top, and the gap of 2.1 eV is HSE06's by our DFT code. These values leave out spin–orbit coupling, which narrows the ground state's gap by 0.10 eV.", "As the Fermi level rises through the gap, the defect's charge goes from +1 to −1. (+1/−1) lies 1.52 eV above the valence-band top and 0.58 eV below the conduction-band bottom. It takes more than one electron at once (negative U), and there the charge 0 lies 0.53 eV higher.", "Counting from the valence-band top, the study from r²SCAN's energies, in the same gap, has (+1/−1) at 1.38 eV.", "At a charge of +1, it has 2 Zn at 1.99 Å, where Te had 4 Zn at 2.60 to 2.63 Å (of which 2 Zn are now 3.81 Å away), and lies 1.0 Å off the site. At a charge of −1, it has 2 Zn at 1.99 Å, where Te had 4 Zn at 2.60 to 2.63 Å (of which 2 Zn are now 2.90 to 3.34 Å away), and lies 1.1 Å off the site, and one Zn atom has moved 1.5 Å off its site."], "on_the_method": {"known_error": "Twenty donors' levels were 0.13 eV from measured ones on average, but the eight deeper than 0.1 eV were 0.3 off and the worst 1.2."}}, "run_times": {"this_property": ["Our DFT code, r²SCAN single point (8 atoms, 60 k-points): 5 s on 4 vCPUs (Intel Xeon 6975P-C).", "Our DFT code, HSE06 single point with band energies (8 atoms, 64 k-points, bands at 1 k-point): 79 s on 16 vCPUs (AMD EPYC).", "Our DFT code, r²SCAN single point with band energies (8 atoms, 96 k-points, bands at 4 k-points): 18 s on 4 vCPUs (Intel Xeon Platinum 8488C).", "Our DFT code, r²SCAN DFPT Γ-point phonons, permittivity and Born charges with their ground state (8 atoms, 80 k-points, 640-point k-mesh for the density and further k-points of its own for the field's response): 95 s on 16 vCPUs (AMD EPYC).", "pydefect, finite-size charge corrections, 14 runs: 2 to 3 s each on 4 vCPUs (AMD EPYC), summing to 36 s.", "Its runs, timed or not, include those on the perfect crystal, and the semilocal search for the defect's structures."]}}